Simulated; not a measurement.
{"formula": "Ag2Pt2O7", "space_group": "Fd-3m", "property": "optical response and colour of a metal", "method": {"name": "r²SCAN", "program": "dft", "known_error": "In our tests on 21 metals, its reflectance near 633 nm missed the measured one by 4 percentage points in the median, but by 19 to 28 in copper, TiN and AuAl₂, and in an earlier test by 38 in VN."}, "notes": ["The spectrum is that of independent particles, without local fields or spin–orbit coupling. The free electrons' damping isn't calculated, but taken as 0.1 eV. The transitions between bands are smeared by 0.1 eV, and their lifetimes, which would smooth peaks and dips, are left out.", "A reflectance is a flat surface's at normal incidence, and the colour is that of its mirror reflection in daylight. They and ε are means over polarisations. The film is free-standing and has that mean ε, and the sunlight is AM1.5G. The sphere is far smaller than the wavelength, and a value for a range is a mean over photon energy. The dip is the lowest clear local minimum from 390 to 750 nm, and its place is only rough.", "These are the figures of the magnetic order that is given, and can change much with that order. The plasma energy and colour can be far off if the moments are false.", "The lowest plasmon is taken as the first energy at which ε₁ rises through zero with an ε₂ under 2, or under 5 if that zero is sharp. The strongest peak of energy loss can lie far higher.", "The remaining notes are on the crystal's structure and ground state.", "Without a U, r²SCAN can turn an insulating oxide or halide with moments into a metal.", "r²SCAN can give a metal moments that are too large, or that the real one lacks, and can choose the wrong order."], "structure": {"origin_choice": 2, "cell": {"a": 10.053}, "sites": [["Ag", "16c", 0, 0, 0], ["Pt", "16d", 0.5, 0.5, 0.5], ["O", "8a", 0.125, 0.125, 0.125], ["O", "48f", 0.4179, 0.125, 0.125]], "relaxed_in": "r²SCAN", "starting_structure": "a calculated one from the Alexandria database"}, "values": {"unscreened_plasma_energy_of_free_electrons_eV": 1.55, "lowest_plasmon_eV": 7.88, "interband_onset_eV": null, "reflectance_percent": {"450 nm": 20, "550 nm": 20, "633 nm": 36, "650 nm": 39}, "permittivity_at_633_nm": {"ε1": -0.74, "ε2": 5.5}, "dip_in_reflectance": {"wavelength_nm": 480, "reflectance_percent": 17}, "interband_ε2": {"0.5 eV": 37, "0.75 eV": 29, "1 eV": 23, "1.25 eV": 14, "1.5 eV": 10, "2 eV": 4.9, "3 eV": 3.8, "5 eV": 6.8}, "plasmonic_quality_−ε1/ε2_at_633_nm": 0.14, "colour_CIELAB": {"L*": 54, "a*": 15, "b*": 5, "C*": 16}, "sunlight_absorbed_by_an_opaque_piece_percent": 59, "daylight_through_a_10_nm_film_percent": 67, "absorption_of_a_small_sphere_in_water_um2_per_um3": {"400 to 700 nm": 18, "700 to 1350 nm": 12}, "mean_interband_ε2_from_800_to_2500_nm": 22}, "ground_state": {"method": "r²SCAN", "program": "dft", "energy_above_hull_meV_per_atom": 12, "magnetic_order": "ferromagnetic"}, "notes_on_the_results": {"notes": ["The mean ε₁ first rises through zero at 0.48 eV, but with an ε₂ of 40 that is too damped to count as a plasmon. The lowest zero that is sharp, or has little loss, is the plasmon at 7.88 eV.", "Up to 8 eV, the mean ε₂ of the transitions between bands has local peaks of 13 at 3.8 eV and 4.6 at 6.8 eV. It is already over 1 at 0.3 eV, the lowest energy that is looked at, so no onset is given. A clear window, in which it stays under 1 just above the plasmon, is looked for only where the plasmon lies under 5 eV.", "Between 0.5 and 5 eV, a small sphere of it in water absorbs with its most prominent peak at 1.98 eV, where its cross-section for each volume is 31 μm² per μm³ and ε is −0.53 + 5.2i. By 5 eV that cross-section has risen further, to 57. The sphere's plasmon needs ε₁ near −3.5 and a small ε₂."]}, "run_times": {"this_property": ["r²SCAN single point with independent-particle optics (22 atoms, 7×7×7 k-mesh, 221 bands, k·p interpolation between the k-points, spin-polarised): 56 s on 16 vCPUs (AMD EPYC)."]}}